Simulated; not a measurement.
{"material": "NiAl₃ with Ag on 1 of 8 Ni sites and Bi on 5 of 24 Al sites", "family": "alloyed compounds of solder joints and wire bonds", "design": {"compound": "NiAl3", "pad_additive": "Ag", "pad_percent": 10, "solder_additive": "Bi", "solder_percent": 20}, "formula": "Ni7AgAl19Bi5", "started_from": "a structure of the plain compound from a list of calculated crystals, which a learned potential may have relaxed", "space_group_of_that_start": "Pnma", "method": "r²SCAN, at 0 K, with the cell and atoms relaxed and without spin–orbit coupling", "check_against_measurements": {"summary": "For plain compounds the change of volume passed its check against diffraction, where differences between two missed by 1.6 percentage points (root mean square, 106 crystals), or 2.1 for those of Fe and Co (19). So did an additive's effect on it in alloys without Fe or Co, missing by 0.8 in 10 series. The heat was compared with calorimetry on 52 crystals, and on 11 additions, whose effects it missed by 3.7 kJ for each mole of atoms, against a bar of 2.5, and the energy above rivals is unchecked.", "properties": {"change of volume": {"bar": "missed, with an error in an additive's effect of 1.01 percentage points in alloys with Fe or Co, the only ones that missed, against a bar of 1 and 1.7 for predicting no change", "least_change_taken_as_resolved": "2.2 percentage points"}, "heat of reaction": {"bar": "missed, with an error in a change of 11 kJ for each mole of atoms, against a bar of 8 and 27 for predicting no change", "least_change_taken_as_resolved": "11.1 kJ/mol of atoms"}}}, "warnings": "The compound is in the lowest of the ordered structures that were tried, which isn't always the one that is known, and it may form only when hot or under pressure. Most measured compounds of Cu, Ni, Fe and Co give out more heat than is calculated, so a positive heat needn't mean that one doesn't form. The rivals are the elements and a list of binary compounds, calculated in the same way, with no solid solutions or ternary compounds. Phonons aren't tested.", "volume_change_on_forming_from_the_solid_elements_percent": -5.65, "heat_of_formation_kJ_per_mole_of_atoms": -11.76, "energy_above_its_rivals_kJ_per_mole_of_atoms": 22.97, "rivals_lowest_mixture_by_shares_of_the_atoms": {"Bi": 0.156, "AgAl": 0.062, "Ni2Al3": 0.156, "NiAl3": 0.625}, "largest_move_of_an_atom_on_relaxing_angstrom": 0.64, "largest_strain_of_the_cells_shape_percent": 5.7, "passes_the_test_of_stability": false, "test_of_stability": "On relaxing, no atom moves by over 0.6 Å and the cell's shape strains by at most 12%. The crystal also lies at most 5 kJ for each mole of atoms above its rivals, or, if the compound without additives already lies above its own rivals, at most 5 kJ more than that.", "volume_cubic_angstrom_per_atom": 17.027, "density_g_per_cm3": 6.328, "structure_before_relaxing": {"cell_angstrom": [[8.6106, 0.0, 0.0], [-2.6501, 8.1927, 0.0], [-2.9802, -4.0963, 7.7412]], "symbols": ["Al", "Al", "Al", "Al", "Al", "Al", "Al", "Al", "Al", "Bi", "Al", "Bi", "Ni", "Ag", "Ni", "Ni", "Al", "Al", "Al", "Bi", "Al", "Al", "Al", "Al", "Al", "Bi", "Al", "Bi", "Ni", "Ni", "Ni", "Ni"], "fractional_positions": [[0.33615, 0.33013, 0.75], [0.04225, 0.87299, 0.55532], [0.23692, 0.06767, 0.94468], [0.31767, 0.98692, 0.44468], [0.18233, 0.51308, 0.55532], [0.26308, 0.43233, 0.05532], [0.37701, 0.70775, 0.94468], [0.45775, 0.62701, 0.44468], [0.12299, 0.79225, 0.05532], [0.41987, 0.91385, 0.75], [0.16385, 0.16987, 0.25], [0.08013, 0.58615, 0.25], [0.53287, 0.66436, 0.75], [0.08564, 0.71713, 0.75], [0.96713, 0.83564, 0.25], [0.41436, 0.78287, 0.25], [0.83615, 0.83013, 0.75], [0.54225, 0.37299, 0.55532], [0.73692, 0.56767, 0.94468], [0.81767, 0.48692, 0.44468], [0.68233, 0.01308, 0.55532], [0.76308, 0.93233, 0.05532], [0.87701, 0.20775, 0.94468], [0.95775, 0.12701, 0.44468], [0.62299, 0.29225, 0.05532], [0.91987, 0.41385, 0.75], [0.66385, 0.66987, 0.25], [0.58013, 0.08615, 0.25], [0.03287, 0.16436, 0.75], [0.58564, 0.21713, 0.75], [0.46713, 0.33564, 0.25], [0.91436, 0.28287, 0.25]]}, "structure_after_relaxing": {"cell_angstrom": [[8.4791, 0.2221, 0.1265], [-2.4065, 8.4965, 0.0174], [-2.9224, -4.3026, 7.4376]], "symbols": ["Al", "Al", "Al", "Al", "Al", "Al", "Al", "Al", "Al", "Bi", "Al", "Bi", "Ni", "Ag", "Ni", "Ni", "Al", "Al", "Al", "Bi", "Al", "Al", "Al", "Al", "Al", "Bi", "Al", "Bi", "Ni", "Ni", "Ni", "Ni"], "fractional_positions": [[0.29613, 0.28033, 0.73615], [0.04963, 0.9007, 0.55459], [0.20088, 0.07536, 0.94935], [0.32853, 1.00504, 0.44937], [0.21857, 0.47883, 0.56311], [0.28341, 0.42414, 0.05408], [0.40143, 0.65527, 0.9377], [0.48615, 0.6208, 0.43915], [0.13723, 0.80271, 0.07263], [0.43605, 0.94015, 0.76406], [0.16084, 0.1582, 0.26033], [0.10368, 0.58437, 0.26592], [0.56319, 0.68615, 0.75037], [0.11462, 0.73011, 0.76574], [0.98893, 0.86163, 0.25668], [0.41444, 0.76036, 0.24502], [0.83322, 0.85427, 0.74266], [0.49978, 0.37511, 0.56114], [0.71791, 0.58319, 0.94599], [0.79062, 0.49963, 0.42047], [0.66758, -0.00439, 0.5427], [0.79559, 0.93345, 0.05283], [0.8717, 0.20496, 0.95894], [0.95593, 0.12377, 0.4474], [0.5747, 0.3339, 0.03558], [0.89771, 0.40362, 0.75523], [0.69579, 0.72454, 0.25387], [0.57192, 0.05641, 0.22052], [0.00222, 0.13842, 0.74546], [0.58378, 0.23904, 0.75106], [0.42689, 0.30355, 0.23955], [0.93093, 0.26642, 0.26234]]}, "additives_sites": "One ordered arrangement, the lowest that the learned potential PET-MAD found on relaxing candidates. It also gave the starting volume.", "run_times": ["search of arrangements with the learned potential PET-MAD (32 atoms): 303 s on 16 vCPUs (Intel Xeon).", "r²SCAN relaxation of the cell (32 atoms): 2,935 s on 16 vCPUs (Intel Xeon).", "r²SCAN relaxation of the cell (32 atoms): 1,211 s on 60 vCPUs (Intel Xeon).", "r²SCAN bands in the DFT code (32 atoms): 154 s on 60 vCPUs (Intel Xeon)."]}